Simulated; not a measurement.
{"what": "Modifying a surface, as before an etch: added N, on bare Rh(111)", "coverage": "1 N atom in the cell, which is 1.3 per nm², or 1/12 for each (1×1) cell of the unreconstructed face", "series": "The coverage changes, through 1, 3, 4, 6, 9 and 12 in the cell.", "method": "Plane-wave PAW DFT in our DFT code, with a smooth cutoff centred on 570 eV, a shifted 4×4 mesh, a dipole correction, and Gaussian smearing of 0.2 eV, extrapolated to zero. Slabs and gases were relaxed in r²SCAN+rVV10. RPBE and rev-vdW-DF2 are single points on the r²SCAN+rVV10 structures and lattice, and of those only rev-vdW-DF2 has dispersion. The cell keeps the untreated lattice, so a modified layer can be strained. Energies have no zero-point, thermal or spin–orbit terms, and none is a barrier. Each slab's energy had a search for lower electronic states, spin-polarised ones included. Each gas is the lowest of a few shapes, in each functional's own lowest spin, which needn't be the measured ground state.", "starting_surface": "Rh₆₀, over 74.6 Å². The slab was cut from the bulk crystal, with 5 atomic layers. The lowest 2 are held at the bulk's places.", "search": "Basin hopping with short anneals, on the learned potentials PET-MAD-XS and PET-MAD-S (1.6), which have no spin, tried 6,332 structures, with the added atoms on the surface, in its bonds and beneath it. The lowest structures with other added elements were also tried here, first on a learned potential. The surface's own atoms could move, but none was added or lost. A structure didn't count if a molecule had come off, if two like added atoms had bonded, if one lay among the held atoms, or if it stood over 6 Å above the starting top. DFT calculated 3 of them and relaxed 2, with PET-MAD-S choosing the optimiser's steps. The lowest in this cell needn't be the real surface's form, nor one that it can reach.", "known_errors": "This kind's check against measurements passed for structures, and missed for energies and levels. In r²SCAN+rVV10, 25 bond lengths of adatoms on metals, Si and Ge were off by a mean 1.3% (0.03 Å), and the commonest site was right in all 30 layers, though for I on Ni(100) the lowest structure was a rebuilt one, and not the measured overlayer. It overbound H, O, Cl and I on metals by a mean 12% of the bond to the free atom (0.41 eV in 14 cases, against a mark of 8%), and by 28% in the four with a halogen. On those 14, rev-vdW-DF2 erred by 12% and RPBE by 5%. They take the lowest calculated coverage, which can be below the measured one. In r²SCAN+rVV10, eight changes of a work function, ionisation energy or electron affinity were off by a mean 38% (0.51 eV, against a mark of 25%), and 11 of 12 measured signs were right. The largest error was 87% (2.6 eV), for O on diamond, where the search found a rebuilt layer that the real surface needn't have. Against nine measured enthalpies of reactions among main-group gases, the bare electronic energies were off by a mean 2% (0.16 eV) in r²SCAN+rVV10, 8% in RPBE, 5% in rev-vdW-DF2 and 2% in HSE06. Against four of tungsten's fluorides, which also lack spin–orbit coupling, r²SCAN+rVV10 overbound by a mean 7% (0.9 eV). Removal energies haven't been checked against measurements, and aren't etch rates. They can jump by several eV between coverages, with how well the hole heals. Of about 1,600 whose remaining atoms another calculation also reached, a fifth were over 10% lower with the rest in its lowest known form. RPBE's removal energies can be far below the others'. In one test each on Si, TiN and HfO₂, relaxing the slabs in RPBE at its own volume raised them by 1, 5 and 19% (up to 0.65 eV), which closed under a fifth of that difference. A second search, twice as hard and from another seed, ended over 0.05 eV a cell above or below the first in 3 of 78 plain overlayers, and in 33 of 76 rebuilt layers. Those 33 differed by a median 3% of the mean reaction energy (0.04 eV), and four by over 10%. On the same structures and one k-point, VASP differed from our DFT code by a mean 0.7% in both 173 reaction energies (0.01 eV) and 100 removal energies (0.03 eV).", "doubts": ["Some of these results are doubtful; see the notes after them."], "lowest_structure_in_r²SCAN+rVV10": "The added atoms lie on the surface, and break none of its back bonds.", "reaction_energies_eV (negative is downhill)": [{"reaction": "1/2 N₂(g) → N(surface)", "mean_from_the_starting_surface": {"r²SCAN+rVV10": -0.59, "RPBE": -0.03, "rev-vdW-DF2": -0.49}, "methods_on_its_sign": "too near zero to tell"}, {"reaction": "N(g) → N(surface)", "mean_from_the_starting_surface": {"r²SCAN+rVV10": -5.39, "RPBE": -5.09, "rev-vdW-DF2": -5.65}, "methods_on_its_sign": "they agree"}, {"reaction": "NH₃(g) → N(surface) + 3/2 H₂(g)", "mean_from_the_starting_surface": {"r²SCAN+rVV10": 0.4, "RPBE": 0.78, "rev-vdW-DF2": 0.35}, "methods_on_its_sign": "they agree"}], "taking_off_an_atom": {"about": "The energy to take one atom of the surface into the gas, alone or with ligands from within 5 Å. PET-MAD-S ranked up to 12 unlike atoms that have enough within that reach, mostly with only their own and the nearest others, and DFT relaxed what the easiest of those left behind. That had no further search, so each value is an upper bound on its reaction's energy in this cell. A lone atom was taken from a modified site. Bonds and moves are net changes, since a like atom can drop into the hole. Only these products were tried.", "from_this_surface": [{"leaves_as": "Rh(g)", "its_unpaired_electrons_in_r²SCAN+rVV10": 3, "energy_eV": {"r²SCAN+rVV10": 7.57, "RPBE": 6.37, "rev-vdW-DF2": 7.77}, "methods_on_the_sign": "they agree", "bonds_cut": {"Rh–Rh": 9, "Rh–N": 1}, "atoms_tried": 1, "largest_move_of_the_rest_Å": 0.57, "doubts": ["Some of these results are doubtful; see the notes after them."], "notes_on_the_results": {"doubts": ["It's magnetic in r²SCAN+rVV10 (8.6 μB over all atoms) but hardly or not at all in RPBE, so that may be r²SCAN's known excess of magnetism.", "In r²SCAN+rVV10 the program warned of: unconfirmed state.", "In RPBE the program warned of: unconfirmed state.", "In rev-vdW-DF2 the program warned of: unconfirmed state."]}}], "from_the_starting_surface": [{"leaves_as": "Rh(g)", "its_unpaired_electrons_in_r²SCAN+rVV10": 3, "energy_eV": {"r²SCAN+rVV10": 7.18, "RPBE": 6.11, "rev-vdW-DF2": 7.41}, "methods_on_the_sign": "they agree", "bonds_cut": {"Rh–Rh": 9}, "atoms_tried": 1, "largest_move_of_the_rest_Å": 0.04, "doubts": ["Some of these results are doubtful; see the notes after them."], "notes_on_the_results": {"doubts": ["It's magnetic in r²SCAN+rVV10 (10.7 μB over all atoms) but hardly or not at all in RPBE, so that may be r²SCAN's known excess of magnetism.", "In r²SCAN+rVV10 the program warned of: unconfirmed state.", "In RPBE the program warned of: unconfirmed state.", "In rev-vdW-DF2 the program warned of: unconfirmed state."]}}]}, "the_modified_layer": {"about": "All in r²SCAN+rVV10, as means over each group. For the surface's own atoms, two numbers are the values before and after the modification. Bonds are judged by distance. A back bond joins two of the starting surface's atoms, other than H and terminal groups, and counts as broken once it's 25% longer or another atom has gone into it. ICOHP (more negative for a stronger covalent bond, and not a bond energy) and the bond order ICOBI come from our DFT code's own, still provisional projection, and compare only between bonds of the same elements. Bader's charges are left out where their basins are in doubt. Löwdin's depend on the projection, and show only trends.", "added_atoms": [{"atoms": "1 N, bonded to 3 Rh, in an hcp hollow", "height_over_those_Å": 0.99, "Bader_charge_e": -0.72, "Löwdin_charge_e": -0.54, "N–Rh": {"length_Å": 1.886, "ICOHP_eV": -5.04, "ICOBI": 0.77}}], "lowest_and_highest_added_atom_over_the_starting_top_Å": [1.06, 1.06], "mean_distance_to_the_nearest_like_added_atom_Å": {"N": 9.28}, "the_surface's_atoms": [{"atoms": "3 Rh, bonded to 1 N of the added atoms", "rise_Å": 0.07, "Bader_charge_e": [-0.05, 0.21], "change_of_Löwdin_charge_e": 0.21, "size_of_the_Hirshfeld_moment_μB": [0.26, 0.05], "back_bonds_an_atom": {"before": 9.0, "kept": 9.0}, "kept_back_bonds": {"to": "Rh", "length_Å": [2.668, 2.715], "ICOHP_eV": [-1.27, -1.06], "ICOBI": [0.255, 0.215]}}], "broken_back_bonds_in_the_cell": 0, "the_cell's_net_and_summed_absolute_moments_μB": {"before": [8.81, 10.3], "after": [6.91, 8.2], "note": "5.3 of that last sum lies on the held atoms at the slab's back, and not in the modified layer."}}, "levels_eV": {"work_function_before_and_after": {"r²SCAN+rVV10": [5.24, 5.36], "RPBE": [4.99, 5.09], "rev-vdW-DF2": [5.44, 5.54]}, "its_change": {"r²SCAN+rVV10": 0.12, "RPBE": 0.11, "rev-vdW-DF2": 0.1}}, "other_structures": {"others_that_r²SCAN+rVV10_relaxed_to_within_0.01_to_0.2_eV_a_cell": 0, "some_with_other_sites_or_bonds (which needn't be the next lowest)": [{"r²SCAN+rVV10_energy_above_this_one_eV_a_cell": 0.7, "added_atoms": "1 N bonded to 3 Rh. Broken bonds of the surface's own: 24. New ones: 24."}]}, "structure": {"about": "Relaxed in r²SCAN+rVV10, in Cartesian Å, and without its 36 deepest atoms.", "cell": [[9.279, 0.0, 0.0], [-4.639, 8.036, 0.0], [0.0, 0.0, 28.0]], "added": ["N 3.09 0.00 11.76"], "others": ["Rh -0.74 6.65 10.77", "Rh 1.49 0.00 10.77", "Rh 3.90 1.39 10.77", "Rh 1.55 5.36 10.71", "Rh 6.19 2.68 10.71", "Rh -0.77 1.35 10.71", "Rh 3.86 4.02 10.71", "Rh -0.78 4.01 10.71", "Rh 3.87 6.69 10.71", "Rh 6.25 0.00 10.68", "Rh 6.16 5.31 10.68", "Rh 1.52 2.73 10.68", "Rh -1.55 5.37 8.55", "Rh -3.85 6.70 8.55", "Rh 0.77 6.71 8.55", "Rh 0.78 1.34 8.55", "Rh 5.41 1.33 8.55", "Rh 3.09 2.67 8.55", "Rh 7.73 2.68 8.55", "Rh 3.09 5.36 8.55", "Rh 3.10 8.03 8.54", "Rh 0.77 4.03 8.54", "Rh 5.41 4.01 8.54", "Rh -1.55 8.03 8.50"]}, "notes_on_the_results": {"doubts": ["It's magnetic in r²SCAN+rVV10 (8.2 μB over all atoms) but hardly or not at all in RPBE, so that may be r²SCAN's known excess of magnetism.", "In r²SCAN+rVV10 the program warned of: unconfirmed state.", "In RPBE the program warned of: unconfirmed state.", "In rev-vdW-DF2 the program warned of: unconfirmed state.", "Of the starting surface: It's magnetic in r²SCAN+rVV10 (10.3 μB over all atoms) but hardly or not at all in RPBE, so that may be r²SCAN's known excess of magnetism."]}, "run_times": ["r²SCAN+rVV10 relaxation of the starting surface in our DFT code, with other functionals' single points (60 atoms): 2,460 s on 16 vCPUs (AMD EPYC).", "r²SCAN+rVV10 relaxations of a gas in our DFT code, with other functionals' single points, 5 runs (1 to 4 atoms): 29 to 394 s each on 8 vCPUs (AMD EPYC, Intel Xeon).", "relaxations with the treatment undone, on the learned potential PET-MAD-S (1.6): 30 s on 32 vCPUs (Intel Xeon).", "r²SCAN+rVV10 relaxations of the surfaces that products leave behind, in our DFT code, with other functionals' single points, 2 runs (59 to 60 atoms): 1,596 to 1,637 s each on 32 vCPUs (AMD EPYC).", "basin hopping on the learned potentials PET-MAD-XS and PET-MAD-S (1.6), 2 runs (61 atoms): 585 to 586 s each on 16 vCPUs (Intel Xeon).", "r²SCAN+rVV10 relaxations of a coverage's candidates in our DFT code, with other functionals' single points (61 atoms): 3,536 s on 32 vCPUs (AMD EPYC).", "relaxations with a learned potential, and not DFT (61 atoms): 1 s on one shared H100."]}